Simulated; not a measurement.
{"step": "the O vacancy + H₂ → 2 H on its cations", "site": "a vacancy of O", "place": "2.3 Å into the amorphous InGaZnO₄ from interface 1, amorphous InGaZnO₄ under amorphous SiO₂", "stack": "amorphous SiO₂ on amorphous InGaZnO₄ (model 2)", "series": ["the reactions of one O vacancy (at O106, a vacancy of O) in a stack of amorphous SiO₂ on amorphous InGaZnO₄ (model 2), by the reagent", "the step the O vacancy + H₂ → 2 H on its cations, at the O vacancy of amorphous InGaZnO₄ in a stack of amorphous SiO₂ on amorphous InGaZnO₄ (model 2), by its depth at interface 1, amorphous InGaZnO₄ under amorphous SiO₂"], "model": "The clean cell has 245 atoms and is 11.0 × 11.0 Å in the plane. It repeats 14 Å of amorphous InGaZnO₄ and 13 Å of amorphous SiO₂, with no vacuum. The periodic stack has 14 Å of amorphous InGaZnO₄ and 13 Å of amorphous SiO₂, with two abrupt interfaces and no hydrogen. Both glasses were melted and quenched together, with walls to keep their cations from mixing, on the learned potential NEP89, and then annealed on the learned potential PET-MAD, while a restraint kept the layers from polarising along the normal. This one was chosen from 8 that r²SCAN relaxed, by their energies, gaps, built-in fields and odd coordinations. r²SCAN aged it by keeping whichever of 280 local disturbances lowered it, and relaxed its atoms and its period at a fixed area. It is one model of many possible local structures.", "method": "Plane-wave PAW DFT in our DFT code, with waves that fade out about a cutoff of 510 eV and end at 561, the one k-point (¼, ¼, ¼) and 0.01 eV of Gaussian smearing. A model of springs sketched routes for this step, with its possible partners and the sides from which they meet. A learned potential followed those, and proposed 2 routes. The meta-GGA r²SCAN took a single point at each one's top, and relaxed the ends of each, with all atoms free in a fixed lattice. It ran a climbing-image nudged elastic band of five inner images on 1 of them. The screened hybrid HSE06 then relaxed that route's ends and band again. The values in the double range-separated hybrid HISS are single points on HSE06's structures. The values in r²SCAN+rVV10 and the GGA RPBE are single points on r²SCAN's structures. The periodic images of each stage's fitted dipole are removed by this study's own model of layered dielectrics. Every functional's start, top and end were solved with a search for lower electronic states. This is one step at one site of one model, and another mechanism can be lower. The energies have no vibrations, tunnelling or temperature.", "known_errors": "Against 10 measured activation energies of H₂'s reaction with dangling bonds and of the H's loss, with zero-point terms, HSE06 was 0.35 eV off on average (16% of their size). That missed our marks, but beat predicting no change between like cases. The others' mean misses were: HISS 0.36 eV (17%), r²SCAN 0.39 eV (18%). At the Si and Ge of a channel, its barriers counted from H₂ in the gas were on average 0.33 eV too low (21%), and its energies to free an H atom 0.48 eV too high (18%). Some of the measured barriers count from H₂ dissolved in the oxide, which could move that first error by 0.1 eV (6%) either way. Those are all in Si, SiGe, SiC or SiO₂, and no other material's, passivant's or step's energy was checked. In 162 cases drawn at random, a wider search from another seed found a top over 0.1 eV lower in r²SCAN for 11, by up to 1.05 eV (65% of its barrier). In 124 cases, VASP's r²SCAN barrier on the same structures differed by 0.01 eV on average (0.9%). A site alone was relaxed once from the clean stack's structure, with no search for lower forms. ", "conventions": "The reaction energy is the end's less the start's. Each is this route's own local minimum, with the reactants or the products side by side, and their lowest form can lie well under it. Atoms keep their numbers in the clean stack, but for added ones and the site's own H, which follow those, and z runs across the layers. Each near atom is given in one periodic image, so a bond may cross the cell's edge. An IAO charge is an atom's charge in our DFT code's intrinsic atomic orbitals.", "bonds_in_HSE06": {"broken": ["Ga19–Zn44", "Zn58–O99", "H246–H247"], "formed": ["Ga19–H246", "In28–H247", "Zn44–H247"]}, "barrier_eV": {"HSE06": 0.94, "HISS": 1.02, "r²SCAN": 0.86, "r²SCAN+rVV10": 0.86, "RPBE": 0.93}, "reverse_barrier_eV": {"HSE06": 1.7, "HISS": 1.92, "r²SCAN": 1.63, "r²SCAN+rVV10": 1.61, "RPBE": 1.46}, "reaction_energy_eV": {"HSE06": -0.75, "HISS": -0.9, "r²SCAN": -0.77, "r²SCAN+rVV10": -0.75, "RPBE": -0.53}, "eV over the neutral site alone and H₂ in the gas": {"start": {"HSE06": 0.44, "HISS": 0.38, "r²SCAN": 0.34, "r²SCAN+rVV10": 0.23, "RPBE": 0.75}, "top": {"HSE06": 1.39, "HISS": 1.41, "r²SCAN": 1.2, "r²SCAN+rVV10": 1.09, "RPBE": 1.69}, "end": {"HSE06": -0.31, "HISS": -0.52, "r²SCAN": -0.43, "r²SCAN+rVV10": -0.52, "RPBE": 0.23}}, "agreement_of_the_functionals": {"spread_of_the_barrier": "0.16 eV, or 17% of HSE06's barrier", "all_give_the_reaction_energy_one_sign": true}, "paths": {"HSE06": {"distance_along_it_angstrom": [0.0, 1.03, 2.39, 3.71, 4.86, 6.22, 7.8], "uncorrected_energy_eV": [0.0, 0.01, 0.1, 0.21, 0.28, 0.94, -0.75], "lengths_angstrom": {"Ga19–Zn44": [2.83, 2.83, 2.75, 2.74, 2.75, 2.94, 3.38], "Ga19–H246": [5.08, 5.22, 4.45, 3.74, 3.14, 2.28, 1.66], "In28–H247": [3.16, 3.06, 2.49, 2.25, 2.26, 1.91, 1.84], "In33–H246": [3.12, 3.68, 3.47, 3.42, 2.85, 2.57, 2.37], "Zn44–H247": [2.95, 2.87, 2.53, 2.38, 2.39, 2.22, 1.72], "Zn58–O99": [2.25, 2.25, 2.23, 2.2, 2.25, 2.44, 2.57], "H246–H247": [0.74, 0.74, 0.75, 0.75, 0.76, 1.01, 2.39]}}, "r²SCAN": {"distance_along_it_angstrom": [0.0, 1.31, 2.96, 4.18, 5.81, 6.85, 7.67], "uncorrected_energy_eV": [0.0, 0.05, 0.18, 0.24, 0.86, -0.51, -0.77], "lengths_angstrom": {"Ga19–Zn44": [2.73, 2.69, 2.66, 2.67, 2.89, 3.17, 3.35], "Ga19–H246": [5.09, 4.74, 3.9, 3.36, 2.28, 1.65, 1.65], "In28–H247": [3.2, 2.77, 2.25, 2.29, 1.9, 1.81, 1.85], "In33–H246": [3.09, 3.51, 3.46, 2.89, 2.6, 2.57, 2.37], "Zn44–H247": [3.02, 2.76, 2.42, 2.46, 2.22, 1.96, 1.7], "Zn58–O99": [2.26, 2.26, 2.22, 2.23, 2.44, 2.49, 2.57], "H246–H247": [0.74, 0.74, 0.75, 0.76, 1.02, 2.09, 2.4]}}}, "hydrogen's_vibrations_in_r²SCAN": {"moving_atoms_with_all_others_held": ["H246", "H247"], "harmonic_modes_per_cm": {"start": [239, 290, 352, 504, 598, 4464], "top": ["569i", 617, 820, 1033, 1350, 1378], "end": [553, 694, 758, 768, 1527, 1745], "H₂ in the gas": [4437]}, "zero_point_energy_to_add_eV": {"barrier": {"H": -0.077, "D": -0.055}, "top_over_H₂_in_the_gas": {"H": 0.05, "D": 0.03}, "reverse_barrier": {"H": -0.053, "D": -0.037}, "reaction_energy": {"H": -0.025, "D": -0.018}}}, "rates": {"about": "Estimates as (kT/h) exp(−barrier/kT), with any zero-point term above, and with no entropy or tunnelling. They are for atoms that already lie as at that end, so the supply of a reactant isn't in them. A barrier under 0.15 eV has none, nor has a path with no top between its ends, or an end that is held or that lies over a dip. The isotope ratio is from the harmonic partition functions of the modes above. An error of 0.1 eV is a factor of 18 at 125 °C, and of 6 at 400 °C.", "forward at 125 °C": {"log10_per_second": {"HSE06": 2.0, "HISS": 1.0, "r²SCAN": 3.0, "r²SCAN+rVV10": 3.0, "RPBE": 2.1}, "spread_in_decades": 2.0, "rate_over_that_with_D_for_every_moving_H": 3.6}, "forward at 400 °C": {"log10_per_second": {"HSE06": 6.7, "HISS": 6.1, "r²SCAN": 7.3, "r²SCAN+rVV10": 7.3, "RPBE": 6.8}, "spread_in_decades": 1.2, "rate_over_that_with_D_for_every_moving_H": 2.6}, "reverse at 125 °C": {"log10_per_second": {"HSE06": -7.9, "HISS": -10.7, "r²SCAN": -7.0, "r²SCAN+rVV10": -6.8, "RPBE": -4.9}, "spread_in_decades": 5.8, "rate_over_that_with_D_for_every_moving_H": 1.8}, "reverse at 400 °C": {"log10_per_second": {"HSE06": 0.8, "HISS": -0.8, "r²SCAN": 1.3, "r²SCAN+rVV10": 1.5, "RPBE": 2.6}, "spread_in_decades": 3.4, "rate_over_that_with_D_for_every_moving_H": 1.6}}, "electrons_in_HSE06": {"gap of amorphous InGaZnO₄, eV": 2.62, "start": {"iao_charges": {"H246": 0.01, "H247": 0.0, "Ga19": 0.67, "Zn44": 1.42, "In33": 0.9}, "localised orbitals over the valence edge of amorphous InGaZnO₄": [{"eV": 0.7, "spin": "both", "filling": 1.0, "largest_shares": {"Zn44": 0.2, "Ga19": 0.18, "In33": 0.13, "O186": 0.06}}, {"eV": 4.41, "spin": "both", "filling": 0.0, "largest_shares": {"In28": 0.08, "In33": 0.08, "Ga19": 0.07, "O241": 0.05}}]}, "top": {"iao_charges": {"H246": -0.06, "H247": -0.18, "Ga19": 0.67, "Zn44": 1.5, "In33": 1.16}, "localised orbitals over the valence edge of amorphous InGaZnO₄": [{"eV": 1.26, "spin": "both", "filling": 1.0, "largest_shares": {"H247": 0.19, "Ga19": 0.15, "H246": 0.15, "Zn44": 0.07}}, {"eV": 4.95, "spin": "both", "filling": 0.0, "largest_shares": {"In33": 0.07, "Ga19": 0.07, "H246": 0.04, "In21": 0.04}}]}, "end": {"iao_charges": {"H246": -0.27, "H247": -0.39, "Ga19": 0.94, "Zn44": 1.51, "In33": 1.24}}}, "ends_in_HSE06": {"start": [{"atom": "H246", "bonds_angstrom": {"H247": 0.739}}, {"atom": "H247", "bonds_angstrom": {"H246": 0.739}}, {"atom": "Ga19", "bonds_angstrom": {"O107": 1.865, "O127": 1.868, "O202": 1.871, "Zn44": 2.831}, "bond_angles_degrees": [97.4, 101.5, 105.7, 108.6, 113.2, 126.1]}, {"atom": "Zn44", "bonds_angstrom": {"O224": 1.968, "O186": 2.018, "O234": 2.028, "Ga19": 2.831}, "bond_angles_degrees": [77.8, 82.6, 113.0, 118.6, 120.5, 127.9]}, {"atom": "In33", "bonds_angstrom": {"O122": 2.118, "O79": 2.179, "O78": 2.197, "O241": 2.208, "O186": 2.365}}], "end": [{"atom": "H246", "bonds_angstrom": {"Ga19": 1.657}}, {"atom": "H247", "bonds_angstrom": {"Zn44": 1.721, "In28": 1.839}, "bond_angles_degrees": [169.4]}, {"atom": "Ga19", "bonds_angstrom": {"H246": 1.657, "O107": 1.829, "O202": 1.841, "O127": 1.844}, "bond_angles_degrees": [99.9, 100.4, 102.1, 114.3, 115.3, 124.8]}, {"atom": "Zn44", "bonds_angstrom": {"H247": 1.721, "O224": 1.922, "O186": 2.01, "O234": 2.117}, "bond_angles_degrees": [81.3, 93.3, 102.6, 113.0, 128.3, 138.5]}, {"atom": "In33", "bonds_angstrom": {"O122": 2.076, "O241": 2.079, "O79": 2.117, "O78": 2.184, "O186": 2.215}}]}, "near_atoms_in_HSE06_angstrom": {"start": {"H247": [1.19, -0.49, 2.16], "H246": [1.36, 0.19, 1.94], "In28": [-1.46, 0.92, 1.17], "Zn44": [1.87, -0.63, -0.7], "O241": [0.33, 2.09, 1.22], "O113": [-1.84, 1.47, -0.88], "O224": [1.27, -2.24, 0.25], "Ga6": [-2.14, -0.29, -1.43], "O120": [-2.3, -0.76, 0.34], "O126": [-1.13, -1.51, -2.25], "In33": [1.76, 2.13, -0.47], "O186": [3.21, 0.46, 0.34], "O207": [-1.11, -0.17, 3.07], "Ga19": [0.85, 0.45, -3.11], "O218": [-0.74, -2.56, 2.04], "Si154": [0.71, -3.1, 1.52], "O202": [-0.65, 1.56, -3.28], "Ga17": [-1.19, 2.89, -1.99], "O234": [2.49, -1.99, -2.07], "O78": [0.41, 3.67, -1.28], "O177": [3.59, -1.24, 2.31], "O107": [0.55, -1.1, -4.11], "Si153": [-0.26, 0.58, 4.29], "O195": [0.19, 2.04, 3.77], "Zn58": [-3.45, 2.91, 0.07], "Si157": [4.32, -0.13, 1.4], "O136": [1.68, -2.95, 2.82], "O122": [2.98, 2.95, -1.99], "In29": [2.74, -3.71, -0.73], "O127": [2.33, 1.06, -4.06], "O185": [0.99, -0.28, 4.73], "O79": [3.21, 3.3, 0.66], "Si156": [3.1, -2.37, 3.33], "Zn60": [1.31, -1.49, -5.85], "O99": [-4.58, 4.86, 0.17]}, "top, those over 0.1 Å from the start": {"H247": [0.0, 0.0, 0.0], "H246": [0.47, 0.27, -0.85], "In28": [-1.34, 0.84, 1.08], "Zn44": [2.0, -0.71, -0.65], "O241": [0.46, 2.19, 1.27], "O113": [-1.92, 1.53, -0.97], "O224": [1.36, -2.3, 0.3], "Ga6": [-2.24, -0.25, -1.47], "O120": [-2.61, -0.62, 0.27], "In33": [1.85, 2.36, -0.29], "O186": [3.08, 0.61, 0.34], "O177": [3.31, -1.09, 2.26], "Zn58": [-3.36, 2.81, 0.01], "Si157": [4.18, -0.04, 1.4], "O79": [3.33, 3.48, 0.75], "Si156": [3.07, -2.28, 3.32]}, "end, those over 0.1 Å from the start": {"H247": [0.22, -0.15, 0.33], "H246": [1.19, 0.64, -1.71], "In28": [-1.2, 0.78, 1.05], "Zn44": [1.7, -0.75, -0.31], "O241": [0.47, 2.26, 1.25], "O224": [1.39, -2.52, 0.36], "Ga6": [-2.24, -0.27, -1.47], "O120": [-2.57, -0.62, 0.28], "In33": [1.87, 2.4, -0.27], "O186": [3.03, 0.61, 0.34], "Ga19": [0.78, 0.49, -3.31], "Si154": [0.74, -3.29, 1.64], "O202": [-0.64, 1.65, -3.39], "O234": [2.38, -1.84, -1.99], "O177": [3.22, -1.11, 2.21], "Zn58": [-3.31, 2.73, 0.03], "Si157": [4.13, -0.04, 1.39], "O136": [1.74, -3.12, 2.93], "In29": [2.88, -3.65, -0.79], "O79": [3.35, 3.51, 0.76], "O99": [-4.6, 4.96, 0.11]}}, "run_times": ["r²SCAN relaxation in our DFT code (245 atoms): 64 s on 16 vCPUs (AMD EPYC).", "r²SCAN single point with a search for lower states in our DFT code, 5 runs (244 to 246 atoms): 119 to 251 s each on 16 vCPUs (AMD EPYC, Intel Xeon).", "sketches of the reaction's routes from a model of springs: 4 s on 2 vCPUs (AMD EPYC).", "searches for saddles and their ends with a learned potential, and not DFT (246 atoms): 14 s on one shared H100.", "r²SCAN single point in our DFT code, 2 runs (246 atoms): 50 to 54 s each on 16 vCPUs (AMD EPYC, Intel Xeon).", "r²SCAN relaxation of a reaction's end in our DFT code, 5 runs (244 to 246 atoms): 111 to 185 s each on 16 vCPUs (AMD EPYC).", "r²SCAN elastic band in our DFT code (246 atoms): 1,060 s on 16 vCPUs (AMD EPYC).", "HSE06 relaxation in our DFT code (245 atoms): 499 s on 16 vCPUs (AMD EPYC).", "HSE06 single point with a search for lower states in our DFT code, 5 runs (244 to 246 atoms): 33 to 43 s each on one H200.", "HSE06 relaxation of a reaction's end in our DFT code, 2 runs (244 to 246 atoms): 18 to 27 s each on one H200.", "HSE06 relaxation of a reaction's end in our DFT code (246 atoms): 18 s on one H100.", "HSE06 elastic band in our DFT code (246 atoms): 146 s on one H200.", "HISS single point with a search for lower states in our DFT code, 5 runs (244 to 246 atoms): 49 to 67 s each on one H200.", "RPBE single point with a search for lower states in our DFT code, 5 runs (244 to 246 atoms): 85 to 153 s each on 16 vCPUs (AMD EPYC).", "r²SCAN+rVV10 single point with a search for lower states in our DFT code, 5 runs (244 to 246 atoms): 113 to 206 s each on 16 vCPUs (AMD EPYC).", "r²SCAN displacements of hydrogen in our DFT code, 3 runs (246 atoms): 306 to 444 s each on 16 vCPUs (AMD EPYC)."]}